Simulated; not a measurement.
{"about": "The threshold displacement energy is the least kinetic energy that one atom of a crystal has to be given for a defect to be left behind. It decides which ions and electrons damage the crystal in plasma etching, ion implantation and electron microscopy, and it depends strongly on the direction of the kick.", "case": "Al, bonded to 6 F, in AlF3 (α-AlF₃ structure), kicked in one direction (random direction 2, along [−0.28 1 −0.72 −0.28], 24° from pointing at a bonded neighbour)", "series": ["Displacing Al, bonded to 6 F, in AlF3 (α-AlF₃ structure), as the kick's direction (indexed in hexagonal axes) changes", "Displacing an atom A, bonded to 6 X, in crystals AX3 of the α-AlF₃ structure, with the kick's direction fixed (random direction 2, along [−0.28 1 −0.72 −0.28], 24° from pointing at a bonded neighbour), as the crystal changes"], "method": "Born–Oppenheimer molecular dynamics in r²SCAN, in VASP (plane waves to 450 eV, the PAW files Al_GW, F_GW_new, the Γ point alone, no spin, and Gaussian smearing of 0.1 eV), in a cell of 176 atoms at the lattice constants of r²SCAN. One atom of the relaxed crystal is given the kick, and our own velocity Verlet integrator moves the atoms on VASP's forces. Friction on the half of the atoms that lie farthest from the kick stands in for the rest of the crystal. A trajectory ends once every atom is back on a site of its own element, though not necessarily its first one, or once the damage has stopped changing. What is left is then relaxed, and counts as damage if an atom is still out of place and the cell lies over 0.5 eV above the perfect one. The kick is raised in strides of 20%, or more while no atom gets far, and the first stride that leaves damage is halved. Where an atom first went over 1.8 bonds and came back, at under two thirds of the threshold, the kicks 9.5% on either side are tried too.", "limits": "The nuclei are classical and start at rest, with no thermal or zero-point motion, which would blur the threshold. The electrons stay in their lowest state without spin, so excited states and doping play no part. The cell as a whole is neutral, though a vacancy and an interstitial in it can take opposite charges. Damage counts as lasting if it's still there at the end, however small the barrier to its healing, so much of it may not survive at room temperature. A stronger kick doesn't always leave more damage, and a narrow window of damage can be missed between the kicks that were tried, or below them.", "tests_of_the_method": "The cell's size, the friction and the rules for ending a trajectory were tested without DFT, on 180 thresholds in eight classical models of Si, diamond, SiC, GaN, CdTe, quartz and MgO, against longer runs in cells of about 4,000 atoms with no friction, and with the damage relaxed in both. Of the thresholds for any damage, 60% were the same and 86% within 20%, but 8% differed by over a factor of 1.5, and those for a vacancy and an interstitial did about as well. In the same models a search in steps of 9.5% found a lower window of damage in a tenth of the cases, a median 30% lower. The PAW files' errors at short range are from two free atoms' energy in r²SCAN, in VASP at 400 eV, less that with all electrons, in PySCF. Of 24 relaxed vacancy–interstitial pairs that were drawn at random (in Al2O3, AlN, GaAs, Ge, MgO, Si3N4, SiC, SiGe, SiO2), and run for 0.5 ps at about 250 K, 24 lasted. ", "lab_check": "In crystals of this sort these thresholds haven't been checked against measurements. In oxides, the same method's least thresholds for O came out 60% and 72% under two measured ones.", "crystal_in_r²SCAN": {"name": "AlF3 (α-AlF₃ structure)", "axes_in_which_directions_are_indexed_Å": {"a": [4.844, 0.0, 0.0], "b": [-2.422, 4.195, 0.0], "c": [0.0, 0.0, 12.475]}, "volume_per_atom_Å³": 10.56, "masses_Da": {"Al": 26.98, "F": 19.0}, "shortest_distance_between_the_supercell's_images_Å": 12.9, "the_struck_atom's_bonds_Å": {"F": [1.8, 1.8, 1.8, 1.8, 1.8, 1.8]}, "the_struck_atom's_Bader_charge": 2.58, "mean_Bader_charges": {"Al": 2.58, "F": -0.86}}, "direction": {"name": "random direction 2, along [−0.28 1 −0.72 −0.28], 24° from pointing at a bonded neighbour", "unit_vector": [-0.247, 0.87, -0.426], "atoms_near_its_line": [{"element": "F", "ahead_Å": 0.36, "aside_Å": 1.76}, {"element": "F", "ahead_Å": 0.66, "aside_Å": 1.67}, {"element": "F", "ahead_Å": 1.63, "aside_Å": 0.76}, {"element": "F", "ahead_Å": 3.85, "aside_Å": 1.78}, {"element": "F", "ahead_Å": 4.61, "aside_Å": 1.06}]}, "threshold_displacement_energy_in_r²SCAN": {"for_any_lasting_damage": {"eV": 70.8, "between_eV": [67.5, 74.0]}, "for_a_vacancy_and_an_interstitial": {"eV": 70.8, "between_eV": [67.5, 74.0]}, "about": "Each is the middle of the two kicks that it lies between. The second needs an empty site: one that is left over when as many sites as possible are each given an atom of their own, within 0.8 of their shortest bond, or 0.65 for an atom of another element that has a nearer site. In this open network, an atom with up to four neighbours also fills its first site while it keeps half of them, and has no bond to its own element. And a left-over site with up to four neighbours counts as empty only if the changes in all the atoms' coordination numbers, taken without sign and with 2 more for each bond between anions, add up to more than its own number of neighbours. Otherwise the network is taken to have only switched bonds. The second is usually sought up to three times the first, or 153 eV. The first also counts switched bonds and swapped atoms, if they cost over 0.5 eV. Either counts damage among any of the crystal's elements, and not only the struck one."}, "kicks_tried_in_r²SCAN": [{"kick_eV": 11.9, "outcome": "no damage: the crystal healed", "farthest_move_of_the_struck_atom_Å": 1.12, "most_kinetic_energy_of_another_atom_eV": 4.1, "fs": 102, "steps": 40, "drift_in_energy_as_percent_of_the_kick": 0.5}, {"kick_eV": 17.2, "outcome": "no damage: the crystal healed", "farthest_move_of_the_struck_atom_Å": 2.01, "most_kinetic_energy_of_another_atom_eV": 6.0, "fs": 155, "steps": 58, "drift_in_energy_as_percent_of_the_kick": 0.3}, {"kick_eV": 20.6, "outcome": "no damage: the crystal healed", "farthest_move_of_the_struck_atom_Å": 2.36, "most_kinetic_energy_of_another_atom_eV": 7.1, "fs": 217, "steps": 80, "drift_in_energy_as_percent_of_the_kick": 0.4}, {"kick_eV": 24.8, "outcome": "no damage: the crystal healed", "farthest_move_of_the_struck_atom_Å": 2.72, "most_kinetic_energy_of_another_atom_eV": 8.6, "fs": 230, "steps": 85, "drift_in_energy_as_percent_of_the_kick": -0.1}, {"kick_eV": 29.7, "outcome": "no damage: the crystal healed", "farthest_move_of_the_struck_atom_Å": 3.22, "most_kinetic_energy_of_another_atom_eV": 10.0, "fs": 275, "steps": 101, "drift_in_energy_as_percent_of_the_kick": -0.1}, {"kick_eV": 32.6, "outcome": "no damage: the crystal healed", "farthest_move_of_the_struck_atom_Å": 3.58, "most_kinetic_energy_of_another_atom_eV": 11.0, "fs": 418, "steps": 137, "drift_in_energy_as_percent_of_the_kick": -0.3}, {"kick_eV": 35.7, "outcome": "no damage: the crystal healed", "farthest_move_of_the_struck_atom_Å": 4.02, "most_kinetic_energy_of_another_atom_eV": 11.9, "fs": 408, "steps": 138, "drift_in_energy_as_percent_of_the_kick": -0.1}, {"kick_eV": 39.1, "outcome": "no damage: the crystal healed", "farthest_move_of_the_struck_atom_Å": 4.34, "most_kinetic_energy_of_another_atom_eV": 12.8, "fs": 367, "steps": 132, "drift_in_energy_as_percent_of_the_kick": 0.1}, {"kick_eV": 42.8, "outcome": "no damage: the crystal healed", "farthest_move_of_the_struck_atom_Å": 4.53, "most_kinetic_energy_of_another_atom_eV": 13.8, "fs": 446, "steps": 159, "drift_in_energy_as_percent_of_the_kick": -0.1}, {"kick_eV": 51.4, "outcome": "no damage: the crystal healed", "farthest_move_of_the_struck_atom_Å": 5.09, "most_kinetic_energy_of_another_atom_eV": 16.1, "fs": 491, "steps": 178, "drift_in_energy_as_percent_of_the_kick": -0.1}, {"kick_eV": 61.6, "outcome": "no damage: the crystal healed", "farthest_move_of_the_struck_atom_Å": 5.31, "most_kinetic_energy_of_another_atom_eV": 18.5, "fs": 692, "steps": 241, "drift_in_energy_as_percent_of_the_kick": -0.2}, {"kick_eV": 67.5, "outcome": "no damage: the crystal healed as it was relaxed", "farthest_move_of_the_struck_atom_Å": 5.33, "most_kinetic_energy_of_another_atom_eV": 19.9, "fs": 662, "steps": 235, "drift_in_energy_as_percent_of_the_kick": -0.3}, {"kick_eV": 74.0, "outcome": "damage (empty sites: 1 Al and 1 F; atoms between sites or sharing one: 3 Al and 3 F)", "farthest_move_of_the_struck_atom_Å": 5.02, "most_kinetic_energy_of_another_atom_eV": 21.1, "stored_energy_eV": 12.57, "fs": 605, "steps": 226, "drift_in_energy_as_percent_of_the_kick": -0.1}], "course_of_the_weakest_damaging_kick_in_r²SCAN": {"kick_eV": 74.0, "columns": ["fs", "the struck atom's distance from its site, Å", "its kinetic energy, eV", "the cell's potential energy, eV"], "rows": [[3.43, 0.77, 60.57, 12.5], [4.96, 1.06, 45.43, 20.89], [7.29, 1.44, 39.1, 13.14], [10.62, 1.96, 37.27, 24.17], [16.15, 2.8, 32.71, 23.46], [24.46, 3.96, 23.11, 31.35], [35.96, 4.71, 0.67, 33.63], [54.44, 4.67, 0.62, 42.19], [80.94, 4.36, 1.86, 44.4], [120.56, 4.67, 0.46, 42.66], [180.64, 4.79, 0.69, 37.54], [270.37, 4.25, 0.15, 30.8], [404.85, 3.37, 0.43, 23.38]], "highest_potential_energy": {"eV": 47.14, "as_percent_of_the_kick": 64, "fs": 76.8, "the_struck_atom's_distance_from_its_site_Å": 4.28}, "most_kinetic_energy_of_another_atom": {"element": "F", "eV": 21.13, "fs": 7.3}, "closest_approaches_Å": {"Al–Al": 2.01, "Al–F": 1.09, "F–F": 1.69}, "error_of_the_PAW_files_for_two_free_atoms_that_close_as_percent_of_the_kick": {"Al–F": -1.2}}, "what_it_leaves_in_r²SCAN": {"kick_eV": 74.0, "the_struck_atom_ends": "sharing a site of F with an atom of F, 3.6 Å from its start", "empty_sites": [{"element": "Al", "from_the_struck_atom's_site_Å": 0.0}, {"element": "F", "from_the_struck_atom's_site_Å": 1.8}], "atoms_out_of_place": 6, "those_atoms": [{"atom": "the struck Al (number 0)", "moved_Å": 3.6, "nearest_site": "F", "from_that_site_Å": 1.34, "from_the_nearest_empty_site_or_its_periodic_image_Å": 3.09, "shares_that_site_with_number": 54, "neighbours_Å": [["F", 1.7], ["F", 1.73], ["F", 1.75], ["F", 1.77], ["F", 1.8], ["Al", 2.75], ["Al", 3.01]]}, {"atom": "another F (number 10)", "moved_Å": 2.38, "nearest_site": "F", "from_that_site_Å": 1.92, "from_the_nearest_empty_site_or_its_periodic_image_Å": 7.36, "neighbours_Å": [["Al", 1.65]]}, {"atom": "another Al (number 48)", "moved_Å": 1.19, "nearest_site": "Al", "from_that_site_Å": 1.19, "from_the_nearest_empty_site_or_its_periodic_image_Å": 5.89, "neighbours_Å": [["F", 1.65], ["F", 1.7], ["F", 1.72], ["F", 1.76], ["F", 1.84]]}, {"atom": "another Al (number 81)", "moved_Å": 0.92, "nearest_site": "Al", "from_that_site_Å": 0.92, "from_the_nearest_empty_site_or_its_periodic_image_Å": 5.36, "neighbours_Å": [["F", 1.69], ["F", 1.73], ["F", 1.76], ["F", 1.77], ["F", 1.91], ["Al", 2.81]]}, {"atom": "another F (number 163)", "moved_Å": 0.88, "nearest_site": "F", "from_that_site_Å": 0.88, "from_the_nearest_empty_site_or_its_periodic_image_Å": 6.71, "neighbours_Å": [["Al", 1.88], ["Al", 1.91]]}, {"atom": "another F (number 54)", "moved_Å": 0.62, "nearest_site": "F", "from_that_site_Å": 0.62, "from_the_nearest_empty_site_or_its_periodic_image_Å": 4.24, "shares_that_site_with_number": 0, "neighbours_Å": [["Al", 1.73], ["Al", 1.84]]}], "atoms_that_took_a_like_atom's_site": 3, "stored_energy_eV": 12.57, "stored_as_percent_of_the_kick": 17}, "energies_by_method": {"about": "Single points in VASP, without spin, on the r²SCAN structures from the kick of 74.0 eV, each less the perfect cell's energy in the same method. They show how far the methods agree on the energies behind the threshold, and aren't thresholds themselves.", "potential_energy_of_its_highest_frame": {"r²SCAN": {"eV": 47.14}, "PBEsol": {"eV": 44.69, "percent_over_r²SCAN": -5.2}, "RPBE": {"eV": 45.37, "percent_over_r²SCAN": -3.8}, "HSE06": {"eV": 47.29, "percent_over_r²SCAN": 0.3}, "with_other_settings": {"r²SCAN on four k-points": {"eV": 47.14, "percent_over_r²SCAN": 0.0}}, "the_methods_agree_on_its_sign": true}, "energy_stored_in_the_relaxed_damage": {"r²SCAN": {"eV": 12.57}, "PBEsol": {"eV": 12.16, "percent_over_r²SCAN": -3.3}, "RPBE": {"eV": 12.49, "percent_over_r²SCAN": -0.6}, "HSE06": {"eV": 12.62, "percent_over_r²SCAN": 0.5}, "with_other_settings": {"r²SCAN on four k-points": {"eV": 12.57, "percent_over_r²SCAN": 0.0}}, "the_methods_agree_on_its_sign": true}, "spin": "In r²SCAN, a start from parallel moments on the atoms around the damage finds no lower state with spin."}, "projectiles_from_r²SCAN's_threshold_for_any_damage": {"about": "The least energy with which each could hand a free atom of this element 70.8 eV, in one head-on collision. These aren't a real ion's thresholds: it loses energy on its way in and pushes on several atoms at once, but in a compound can hand on more by way of another element's atom.", "ions_eV": {"H": 510.0, "He": 157.0, "B": 86.7, "F": 73.0, "Ar": 73.6, "As": 90.9, "Xe": 125.0}, "electron_keV": 562.0}, "structures": {"about": "Lengths are in Å, positions are Cartesian, and atoms are counted from 0.", "primitive_cell": {"symbols": ["Al", "Al", "F", "F", "F", "F", "F", "F"], "cell": [[2.422, 1.3984, 4.1584], [-2.422, 1.3984, 4.1584], [0.0, -2.7967, 4.1584]], "positions": [[0.0, 0.0, 6.2376], [0.0, 0.0, 0.0], [-0.4481, -1.3984, 5.198], [1.435, 0.3111, 5.198], [-0.987, 1.0872, 5.198], [0.4481, 1.3984, 7.2772], [-1.435, -0.3111, 7.2772], [0.987, -1.0872, 7.2772]]}, "struck_atom_of_the_primitive_cell": 0, "supercell_in_primitive_vectors": [[0, 3, -2], [-2, 0, 3], [2, 1, 0]], "struck_atom_of_the_supercell": {"number": 0, "starts_at": [-4.844, -2.797, 10.396]}, "supercell_after_the_kick_of_74.0_eV": {"symbols": ["Al", "Al", "F", "F", "F", "F", "F", "F", "Al", "Al", "F", "F", "F", "F", "F", "F", "Al", "Al", "F", "F", "F", "F", "F", "F", "Al", "Al", "F", "F", "F", "F", "F", "F", "Al", "Al", "F", "F", "F", "F", "F", "F", "Al", "Al", "F", "F", "F", "F", "F", "F", "Al", "Al", "F", "F", "F", "F", "F", "F", "Al", "Al", "F", "F", "F", "F", "F", "F", "Al", "Al", "F", "F", "F", "F", "F", "F", "Al", "Al", "F", "F", "F", "F", "F", "F", "Al", "Al", "F", "F", "F", "F", "F", "F", "Al", "Al", "F", "F", "F", "F", "F", "F", "Al", "Al", "F", "F", "F", "F", "F", "F", "Al", "Al", "F", "F", "F", "F", "F", "F", "Al", "Al", "F", "F", "F", "F", "F", "F", "Al", "Al", "F", "F", "F", "F", "F", "F", "Al", "Al", "F", "F", "F", "F", "F", "F", "Al", "Al", "F", "F", "F", "F", "F", "F", "Al", "Al", "F", "F", "F", "F", "F", "F", "Al", "Al", "F", "F", "F", "F", "F", "F", "Al", "Al", "F", "F", "F", "F", "F", "F", "Al", "Al", "F", "F", "F", "F", "F", "F"], "cell": [[-7.2661, 9.7886, 4.1584], [-4.8441, -11.1869, 4.1584], [2.422, 4.1951, 12.4751]], "positions": [[-4.1, 0.71, 10.17], [-4.82, -2.79, 4.11], [-5.52, -4.21, 9.16], [-3.28, -2.63, 9.13], [-2.98, -0.13, 9.21], [-4.49, -0.75, 11.09], [-6.49, -2.8, 11.52], [-3.92, -4.08, 11.47], [-4.82, -5.58, 14.52], [-4.8, -5.45, 8.3], [-4.91, -8.44, 15.36], [-3.35, -5.32, 13.57], [-5.83, -4.5, 13.54], [-4.48, -4.17, 15.6], [-6.28, -6.02, 15.57], [-3.77, -6.48, 15.66], [-7.34, -1.45, 14.6], [-7.4, -1.46, 8.22], [-7.82, -2.86, 13.64], [-5.85, -1.19, 13.6], [-8.29, -0.35, 13.53], [-6.84, 0.0, 15.6], [-8.75, -1.68, 15.65], [-6.36, -2.5, 15.68], [-9.62, 2.86, 14.48], [-9.78, 2.75, 8.33], [-10.12, 1.39, 13.52], [-8.19, 3.06, 13.42], [-10.58, 3.92, 13.42], [-9.1, 4.18, 15.54], [-11.02, 2.58, 15.53], [-8.67, 1.71, 15.56], [-9.63, -0.01, 18.72], [-9.73, -0.02, 12.5], [-10.11, -1.4, 17.7], [-8.17, 0.28, 17.73], [-10.53, 1.08, 17.58], [-9.27, 1.4, 19.77], [-10.93, -0.55, 19.81], [-8.58, -1.1, 19.81], [0.01, -0.02, 6.23], [0.01, 0.03, 0.03], [-0.43, -1.44, 5.2], [1.42, 0.22, 5.15], [-0.99, 1.08, 5.2], [0.61, 1.42, 7.13], [-1.41, -0.32, 7.26], [0.98, -1.11, 7.29], [-1.42, 1.99, 10.62], [-2.41, 1.46, 4.18], [-3.05, 2.11, 9.77], [-0.77, 1.61, 9.07], [-0.4, 4.18, 9.26], [-2.29, 2.72, 11.89], [-4.27, 1.42, 11.75], [-1.35, 0.41, 11.37], [-2.48, -1.43, 14.52], [-2.38, -1.56, 8.23], [-2.89, -2.79, 13.48], [-1.01, -1.07, 13.51], [-3.47, -0.33, 13.45], [-2.02, 0.01, 15.52], [-3.92, -1.69, 15.57], [-1.53, -2.51, 15.61], [-2.43, -4.15, 18.75], [-2.53, -4.21, 12.36], [-2.84, -5.6, 17.76], [-1.0, -3.95, 17.67], [-3.42, -3.11, 17.65], [-1.93, -2.74, 19.69], [-3.88, -4.45, 19.77], [-1.49, -5.27, 19.82], [-4.76, 5.59, 10.32], [-4.65, 5.73, 4.09], [-5.16, 4.08, 9.14], [-3.36, 5.89, 9.29], [-5.81, 6.61, 9.3], [-4.41, 6.98, 11.44], [-6.22, 5.19, 11.3], [-3.84, 4.53, 11.43], [-4.91, 2.84, 14.64], [-5.03, 3.27, 7.56], [-5.44, 1.35, 13.79], [-3.48, 3.28, 13.71], [-5.84, 3.86, 13.48], [-4.43, 4.23, 15.68], [-6.33, 2.59, 15.69], [-3.88, 1.75, 15.64], [-4.76, 0.02, 18.64], [-5.04, 0.02, 12.67], [-5.32, -1.35, 17.63], [-3.35, 0.33, 17.63], [-5.78, 1.13, 17.64], [-4.33, 1.44, 19.72], [-6.2, -0.19, 19.71], [-3.84, -1.15, 19.6], [-4.6, -2.68, 22.81], [-4.87, -2.79, 16.64], [-5.24, -4.12, 21.86], [-3.28, -2.54, 21.7], [-5.75, -1.66, 21.82], [-4.24, -1.29, 23.84], [-5.94, -3.0, 23.97], [-3.68, -3.85, 23.81], [-7.31, 6.97, 14.53], [-7.27, 6.98, 8.31], [-7.67, 5.59, 13.42], [-5.8, 7.29, 13.56], [-8.18, 8.11, 13.46], [-6.86, 8.32, 15.64], [-8.73, 6.67, 15.53], [-6.31, 5.89, 15.58], [-7.37, 4.24, 18.65], [-7.24, 4.19, 12.4], [-7.78, 2.77, 17.71], [-5.89, 4.51, 17.68], [-8.3, 5.31, 17.62], [-6.86, 5.62, 19.71], [-8.67, 3.91, 19.81], [-6.32, 3.15, 19.71], [-7.24, 1.37, 22.9], [-7.28, 1.4, 16.64], [-7.7, -0.1, 21.87], [-5.82, 1.64, 21.78], [-8.22, 2.41, 21.81], [-6.84, 2.8, 23.88], [-8.71, 1.03, 23.88], [-6.31, 0.26, 23.91], [0.01, 2.83, 14.55], [0.2, 2.83, 8.17], [-0.37, 1.38, 13.51], [1.44, 3.15, 13.54], [-1.0, 3.97, 13.6], [0.42, 4.21, 15.65], [-1.43, 2.49, 15.56], [0.99, 1.72, 15.58], [0.02, -0.02, 18.65], [0.05, -0.05, 12.51], [-0.46, -1.46, 17.69], [1.44, 0.22, 17.58], [-0.94, 1.07, 17.57], [0.6, 1.4, 19.55], [-1.41, -0.25, 19.65], [1.02, -1.11, 19.69], [-2.44, 7.05, 14.62], [-2.31, 7.12, 8.24], [-2.91, 5.71, 13.54], [-1.0, 7.36, 13.61], [-3.42, 8.13, 13.58], [-1.98, 8.4, 15.74], [-3.87, 6.72, 15.69], [-1.46, 5.95, 15.64], [-2.43, 4.2, 18.71], [-2.47, 4.29, 12.6], [-2.85, 2.82, 17.65], [-1.03, 4.64, 17.71], [-3.51, 5.28, 17.78], [-2.1, 5.8, 19.76], [-3.76, 3.81, 19.91], [-1.38, 3.15, 19.64], [-5.02, 8.3, 18.83], [-4.86, 8.37, 12.5], [-5.37, 6.99, 17.7], [-3.19, 8.23, 18.38], [-5.75, 9.42, 17.7], [-4.43, 9.71, 19.77], [-6.48, 8.13, 19.77], [-4.3, 7.09, 20.02], [-4.93, 5.5, 22.95], [-4.91, 5.61, 16.65], [-5.17, 4.01, 21.92], [-3.21, 5.49, 22.05], [-5.85, 6.52, 21.8], [-4.39, 6.97, 23.8], [-6.4, 5.27, 23.87], [-4.12, 4.52, 24.2]]}}, "run_times": ["r²SCAN relaxation of the crystal's own cell in VASP (8 atoms): 369 s on 16 vCPUs (Intel Xeon).", "r²SCAN relaxation in VASP (176 atoms): 437 s on 32 vCPUs (Intel Xeon).", "a leg of a r²SCAN trajectory in VASP, 41 runs (176 atoms): 524 to 3,744 s each on 32 vCPUs (AMD EPYC, Intel Xeon).", "r²SCAN relaxation after a trajectory, in VASP, 3 runs (176 atoms): 419 to 5,495 s each on 32 vCPUs (AMD EPYC, Intel Xeon).", "single points in VASP (r²SCAN, PBEsol, RPBE), 3 runs (176 atoms): 193 to 272 s each on 32 vCPUs (AMD EPYC, Intel Xeon).", "single point in VASP (r²SCAN), 4 runs (176 atoms): 359 to 662 s each on 32 vCPUs (AMD EPYC, Intel Xeon).", "single points in VASP (r²SCAN, HSE06), 3 runs (176 atoms): 1,372 to 1,565 s each on 32 vCPUs (Intel Xeon).", "r²SCAN single point in VASP, with Bader's charges by critic2 (176 atoms): 209 s on 32 vCPUs (AMD EPYC)."]}